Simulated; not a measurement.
{"material": "amorphous Ga₂₉Ge₁₃Se₅₈", "nominal_atomic_percent": {"Ga": 29.0, "Ge": 13.0, "Se": 58.0}, "how_its_cells_were_made": "A learned potential (a NEP) cooled 6 melts of about 100 atoms (starting temperature 1200 K) at 0.7 K/ps, under 0.3 GPa, and another, PET-MAD, annealed them. VASP, in r²SCAN+rVV10 without spin, then relaxed each glass's atoms and volume at 0 K. The melts were cooled under a load, which was chosen to bring six trial glasses near their measured densities. So fast a quench leaves more disorder than a real glass has, and the composition may really crystallise or unmix.", "cell": "Number 5 of 5. One cell's values scatter about the glass's.", "atoms_in_the_cell": {"Ga": 30, "Ge": 13, "Se": 59}, "structure": {"method": "A learned potential's quench, last relaxed in r²SCAN+rVV10 by our DFT code.", "cubic_cell_side_angstrom": 14.045, "positions_angstrom": {"Ga": [[0.61, 6.31, 10.03], [7.93, 2.29, 1.52], [0.12, 12.89, 8.2], [9.16, 5.09, 7.0], [8.51, 5.03, 13.16], [0.52, 7.06, 6.9], [0.89, 3.53, 8.57], [5.37, 0.58, 4.65], [10.17, 13.33, 9.34], [6.87, 7.46, 5.24], [4.32, 8.13, 3.47], [10.09, 12.94, 5.62], [11.76, 2.07, 7.41], [7.49, 9.09, 12.49], [0.39, 3.59, 12.72], [4.58, 10.89, 4.41], [4.05, 8.81, 7.14], [12.64, 6.69, 0.81], [6.65, 6.08, 1.51], [0.06, 8.48, 12.88], [1.77, 1.31, 6.71], [0.08, 0.4, 1.13], [9.5, 2.94, 10.39], [7.99, 1.59, 7.12], [2.19, 2.51, 3.01], [2.42, 5.76, 1.13], [11.27, 12.38, 2.64], [9.91, 0.07, 13.12], [3.39, 13.29, 1.46], [3.16, 2.03, 13.24]], "Ge": [[5.93, 4.1, 4.65], [5.36, 10.49, 0.51], [11.28, 10.18, 13.57], [13.12, 10.47, 5.28], [7.19, 7.11, 9.49], [4.25, 10.12, 10.54], [10.52, 3.75, 13.95], [4.1, 12.97, 8.29], [9.85, 9.48, 2.98], [6.05, 13.63, 12.16], [0.47, 9.6, 9.0], [11.68, 6.96, 4.61], [1.76, 10.59, 11.08]], "Se": [[12.87, 4.28, 0.42], [1.87, 12.73, 9.88], [2.52, 1.9, 8.88], [10.05, 1.42, 5.8], [5.72, 11.92, 9.91], [6.59, 3.96, 0.33], [9.92, 12.36, 11.51], [1.38, 13.12, 6.2], [3.47, 2.06, 5.1], [7.69, 5.75, 3.68], [9.46, 11.86, 7.62], [10.85, 9.1, 5.41], [10.76, 4.02, 8.63], [8.29, 7.23, 0.07], [10.18, 2.83, 2.01], [11.83, 13.54, 0.6], [4.51, 6.91, 5.63], [10.99, 2.09, 12.16], [5.06, 8.92, 12.52], [12.77, 10.94, 7.95], [6.51, 9.32, 3.71], [7.75, 10.85, 14.02], [5.2, 12.79, 3.08], [10.86, 6.81, 2.38], [2.62, 4.49, 13.1], [9.04, 12.19, 3.55], [11.81, 7.63, 12.81], [10.79, 4.89, 5.31], [8.38, 7.43, 7.16], [4.81, 1.67, 11.64], [13.55, 4.21, 10.54], [7.93, 4.59, 10.94], [2.67, 9.8, 3.55], [7.08, 3.85, 7.05], [3.87, 1.63, 1.46], [1.23, 12.47, 1.76], [7.85, 0.26, 0.29], [12.39, 0.45, 9.09], [13.98, 1.95, 2.9], [7.13, 2.04, 3.8], [12.39, 12.87, 4.76], [12.09, 10.16, 2.08], [13.84, 2.95, 6.47], [2.62, 4.82, 3.25], [1.82, 7.53, 11.59], [8.37, 1.01, 9.47], [13.0, 7.58, 8.76], [8.55, 8.91, 10.42], [5.08, 10.93, 6.73], [4.5, 7.19, 1.26], [1.68, 9.23, 6.86], [13.55, 10.77, 12.78], [0.82, 1.2, 12.89], [14.0, 6.68, 4.65], [6.5, 13.86, 6.58], [4.15, 12.42, 13.36], [0.78, 7.65, 1.15], [2.06, 5.64, 8.14], [4.67, 8.05, 9.27]]}}, "density": {"method": "The volume that VASP's r²SCAN+rVV10 gave after the learned potential's quench.", "known_error": "It was about 4% under the measured density in 32 chalcogenide glasses and films.", "g_per_cm3": 4.61}, "thermal_conductivity": {"method": "Calculated by the harmonic theory of Allen and Feldman, in r²SCAN+rVV10 without spin, by our plane-wave PAW DFT code. That relaxed the cell's atoms again at its volume, to 0.003 eV/Å, and found its force constants by perturbation theory, at 420 eV and Γ. They were interpolated to 4×4×4 wavevectors, with the long-ranged forces of the Born charges. A mode's diffusivity sums its couplings to the others by the heat flux, and we gave that sum's delta function a Gaussian's standard deviation of 0.47 meV, which is four spacings of the lower half of the modes. The modes have Bose–Einstein statistics, and the structure is frozen at every temperature. Anharmonicity, the long free paths of sound waves, any electrons' heat and a film's interfaces are left out.", "known_error": "It usually reads low, and it failed its check on changes. For about 35 chalcogenide glasses and films at room temperature, it gave a median of about 0.75 of the measured value, and 0.6 to 1.15 for eight in ten. Most bulk selenides read about 0.7, as did Ge₂Sb₂Te₅, the best-measured film, while one laboratory's films and two Te-rich glasses mostly read high. It followed the changes among bulk Ge–Ga–Se glasses, but among like tellurides it did worse than assuming none. Other temperatures are unchecked, and many such glasses soften or crystallise below 600 K.", "at_300_k_w_per_m_k": 0.213, "along_x_y_and_z_at_300_k_w_per_m_k": [0.173, 0.227, 0.238], "by_temperature_w_per_m_k": {"100 K": 0.179, "150 K": 0.198, "200 K": 0.206, "250 K": 0.21, "300 K": 0.213, "400 K": 0.215, "500 K": 0.216, "600 K": 0.217}}, "dielectric_response": {"method": "Perturbation theory in r²SCAN+rVV10 by our DFT code, on one shifted k-point, with the ions' part from the harmonic modes at Γ. One soft mode can dominate that part in a cell.", "known_error": "These weren't checked against measurements, and defect levels in a quenched cell's gap can inflate them. In 99 chalcogenide cells the electronic constant was a median 6% above that of a method in VASP, and the static one 9%.", "electronic_dielectric_constant": 7.16, "static_dielectric_constant": 12.1, "mean_born_charges_e": {"Ga": 2.47, "Ge": 2.31, "Se": -1.76}}, "notes_on_the_results": {"remarks": ["One melt gave no relaxation. The relaxation stalled."]}, "run_times": ["r²SCAN+rVV10 relaxation, perturbation theory with a field and Allen–Feldman sums in our DFT code (102 atoms): 3,291 s on 16 vCPUs (AMD EPYC)."]}